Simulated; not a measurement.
{"material": "amorphous SiO₂/largely crystalline HfO₂ with an oxide layer of 75% Ta and 25% Ca", "family": "dipole layers between amorphous silica and largely crystalline hafnia", "design": {"dopant": "Ca", "codopant": "Ta", "share": 75}, "added_cations_1e14_per_cm2": {"Ca": 1.81, "Ta": 5.44}, "method": "Learned potentials made this structure. NEP89 quenched the two films, and PET-MAD relaxed them, and then, with every mass set to 25 u, melted the middle of the stack at 5000 K, held it at 3200 K for 4.5 ps, cooled it to 1400 K in 9 ps and then to 100 K, and relaxed it. r²SCAN at 500 eV (PAW, Γ point, dipole correction) then relaxed it for up to 12 steps, towards 0.12 eV/Å. Atoms tagged 0 stayed where the potentials put them, and those tagged 2 moved as one body. The undoped stacks' and crystalline oxides' values were calculated beforehand in the DFT code, with the same PAW files. A threshold shift is the vacuum step of a blank, which is the same stack with a layer of HfO₂, less this stack's.", "check_against_measurements": "This method missed its check: for six elements, differences between mean shifts were 0.32 V off, where 0.25 was allowed and predicting no change gives 0.44. That supports a large change's direction, and not its size. The other quantities are unchecked. No measured shift was compared for Ca.", "limits": "There is no silicon channel, gate metal or fixed charge, and the layer was put at the interface by hand. The potentials have no explicit long-range electrostatics. PET-MAD's energies favour large dipoles more than r²SCAN's do, so it probably exaggerates differences between layers. The slab's free faces can set its gap. The melt's height is fixed by an assumed volume for each oxide, which the added thickness mostly repeats.", "note": "This is one small glass. Its step scatters from glass to glass by 0.6 to 1.2 V, depending on the layer, so only the mean of many is a prediction. A state's shares are as the DFT code divides it among the atoms, and another division would give other shares.", "zero_of_the_shifts": "The blank only adds HfO₂ to HfO₂, which should shift nothing, yet its vacuum step lies 0.26 ± 0.05 V from that of the stack with no layer, for an unknown cause. So the zero of these shifts is unsure by about that much, and those from the blank were mostly more negative than the measured ones.", "threshold_shift_of_all_cells_V": {"mean": -0.268, "standard_error": 0.07, "cells": 128, "mean_from_the_stack_with_no_layer": -0.003}, "r2SCAN": {"vacuum_step_hafnia_less_silica_eV": -1.592, "slab_gap_eV": 4.12, "highest_filled_state_shares": {"O": 0.95, "Si": 0.0, "Hf": 0.05, "Ta": 0.0, "Ca": 0.0}, "lowest_empty_state_shares": {"O": 0.36, "Si": 0.0, "Hf": 0.09, "Ta": 0.55, "Ca": 0.0}, "threshold_shift_V": -0.03, "largest_force_left_eV_per_angstrom": 0.776, "dopants": {"Ca": {"effective_coordination_number": 4.53, "oxygen_bond_angstrom": 2.356, "share_of_its_oxygens_on_Si": 0.2, "share_of_its_oxygens_on_Hf": 0.6}, "Ta": {"effective_coordination_number": 5.23, "oxygen_bond_angstrom": 1.96, "share_of_its_oxygens_on_Si": 0.15, "share_of_its_oxygens_on_Hf": 0.63}}, "Si_O_Si_bridges": 46, "oxygens_on_one_Si": 4, "O_O_bonds": 0}, "structure_from_the_learned_potentials": {"cell_angstrom": [10.5, 10.5, 29.0], "elements": "O Si O Si O O O Si Si Si Si O O O O O O O Si O O O O O O O O Si Si O O O Si Si Si Si O O O O O Si O Si Si O O Si O O O Si Si Si O O Si O O O O O O O O O O Si Si O O Si O O O O Hf O Hf O Hf O O O O O O O Hf O O O O Hf O Hf Hf Hf Hf Hf O O O O O O O O Hf Hf O O O O O O O O Hf Hf O O Hf O Hf O O Hf O Hf O Hf O O Hf O Hf O Hf Hf O Hf O O O Ta Ta O O O O O O O Ta O Ca O Ta Ta O O Ta O O O Ca O O", "tags": "1110001101110111100011001101110100101100111100011110000000010000010000011221121111111212211212212211222212111121112221121222222221121121221211221111111111111111111111111", "positions_angstrom": [[8.36, 5.688, 11.741], [2.707, 3.263, 10.991], [6.21, 2.56, 9.424], [8.991, 2.382, 6.14], [5.299, 9.043, 7.04], [9.316, 6.219, 5.054], [2.263, 3.944, 12.395], [9.254, 1.755, 11.311], [4.609, 7.704, 7.623], [1.594, 7.024, 11.852], [5.736, 2.757, 10.96], [1.786, 9.957, 9.739], [9.418, 9.768, 7.402], [8.254, 1.533, 12.584], [7.043, 5.458, 9.511], [2.873, 6.965, 10.861], [4.217, 5.387, 9.238], [3.86, 3.095, 7.928], [1.38, 1.75, 6.5], [6.755, 5.609, 5.047], [2.175, 6.741, 13.317], [4.709, 7.841, 9.238], [10.026, 8.776, 5.054], [5.055, 3.831, 5.788], [6.672, 3.876, 11.652], [8.486, 1.447, 9.914], [8.08, 2.36, 7.494], [4.346, 6.632, 10.251], [9.711, 5.0, 11.068], [0.45, 5.91, 11.579], [10.437, 7.407, 7.252], [5.798, 1.368, 11.784], [5.292, 5.45, 5.721], [2.692, 6.386, 6.072], [2.561, 0.771, 9.202], [8.342, 5.941, 8.68], [5.522, 6.319, 11.362], [9.628, 5.343, 9.476], [0.071, 2.704, 6.413], [8.96, 0.892, 5.436], [2.108, 4.071, 9.684], [6.823, 0.767, 12.89], [9.796, 3.34, 11.31], [0.524, 9.654, 10.674], [9.948, 10.167, 5.904], [8.339, 5.241, 7.24], [8.464, 3.611, 5.222], [7.375, 1.652, 8.757], [10.335, 0.484, 11.315], [0.956, 8.587, 11.892], [4.303, 3.427, 11.014], [4.161, 2.634, 6.406], [5.199, 0.071, 7.555], [8.218, 5.172, 5.62], [0.951, 0.298, 5.901], [2.693, 2.35, 5.734], [10.4, 7.28, 5.621], [2.547, 5.174, 7.165], [3.906, 0.121, 8.533], [10.087, 8.732, 9.74], [8.208, 7.57, 8.521], [5.4, 6.366, 7.088], [3.919, 6.022, 5.037], [6.625, 0.3, 8.262], [1.715, 1.569, 8.063], [2.555, 1.69, 10.557], [4.995, 1.237, 6.428], [9.597, 8.398, 8.252], [3.162, 4.442, 8.492], [3.12, 7.67, 6.966], [1.366, 6.71, 5.22], [6.866, 5.392, 11.122], [3.07, 6.132, 15.738], [1.882, 9.708, 23.958], [1.883, 6.21, 23.963], [8.292, 6.067, 19.814], [4.406, 4.564, 19.795], [1.88, 2.708, 23.959], [6.705, 9.778, 18.556], [0.372, 6.236, 20.348], [4.142, 0.897, 19.822], [5.512, 6.269, 20.225], [0.14, 2.691, 20.416], [5.84, 4.468, 18.35], [6.094, 0.785, 14.386], [4.287, 4.46, 21.949], [5.073, 8.375, 14.706], [9.536, 4.466, 21.948], [3.033, 7.959, 23.534], [0.055, 0.847, 18.307], [0.308, 9.496, 20.142], [9.54, 7.958, 21.95], [7.879, 8.05, 18.24], [3.029, 0.958, 23.531], [6.808, 0.961, 22.146], [9.583, 4.433, 19.844], [0.447, 9.708, 22.429], [5.698, 6.21, 22.433], [3.992, 7.944, 19.844], [9.419, 8.074, 19.779], [9.533, 0.965, 21.946], [1.562, 4.46, 22.144], [9.573, 9.712, 23.897], [9.571, 2.713, 23.899], [5.584, 2.833, 16.339], [9.575, 6.21, 23.905], [9.874, 2.244, 15.97], [8.229, 9.869, 19.946], [1.757, 10.172, 18.157], [6.777, 6.326, 18.399], [6.812, 4.461, 22.143], [0.009, 7.259, 15.216], [8.017, 0.866, 17.815], [2.953, 9.631, 19.794], [4.283, 0.96, 21.949], [7.134, 6.21, 23.962], [4.324, 9.711, 23.907], [5.322, 0.815, 18.22], [4.84, 0.978, 16.192], [8.279, 0.96, 23.531], [3.187, 4.694, 18.127], [4.324, 6.208, 23.902], [8.283, 7.959, 23.533], [1.567, 7.959, 22.143], [3.029, 4.458, 23.533], [7.131, 2.712, 23.96], [6.814, 7.958, 22.145], [5.694, 2.711, 22.433], [7.133, 9.709, 23.96], [9.32, 1.189, 19.782], [0.048, 7.157, 18.166], [5.695, 9.709, 22.434], [4.983, 2.71, 20.32], [5.474, 9.702, 20.28], [0.444, 2.71, 22.43], [4.214, 4.284, 14.464], [8.281, 4.46, 23.532], [1.558, 0.959, 22.142], [4.51, 4.571, 16.514], [0.446, 6.211, 22.433], [2.649, 1.33, 18.611], [4.105, 7.809, 16.424], [4.289, 7.966, 21.952], [4.321, 2.71, 23.901], [2.938, 6.137, 20.177], [1.569, 6.023, 18.753], [9.425, 0.45, 16.566], [7.833, 7.767, 15.307], [0.483, 4.546, 18.378], [6.304, 9.857, 16.469], [0.946, 0.172, 16.097], [1.027, 1.188, 13.662], [2.68, 7.58, 18.094], [8.305, 5.636, 17.101], [9.296, 7.283, 16.533], [1.338, 3.958, 14.992], [0.331, 9.395, 14.157], [3.431, 9.755, 16.74], [1.244, 1.982, 15.228], [2.57, 4.995, 14.09], [5.537, 6.26, 16.584], [9.735, 9.129, 17.1], [6.771, 9.175, 14.725], [7.061, 9.649, 12.843], [8.708, 10.274, 14.958], [8.343, 2.953, 19.342], [7.66, 3.254, 17.199], [3.092, 1.834, 15.674], [5.299, 8.058, 18.274]]}, "structure_after_r2SCAN": {"cell_angstrom": [10.5, 10.5, 29.0], "elements": "O Si O Si O O O Si Si Si Si O O O O O O O Si O O O O O O O O Si Si O O O Si Si Si Si O O O O O Si O Si Si O O Si O O O Si Si Si O O Si O O O O O O O O O O Si Si O O Si O O O O Hf O Hf O Hf O O O O O O O Hf O O O O Hf O Hf Hf Hf Hf Hf O O O O O O O O Hf Hf O O O O O O O O Hf Hf O O Hf O Hf O O Hf O Hf O Hf O O Hf O Hf O Hf Hf O Hf O O O Ta Ta O O O O O O O Ta O Ca O Ta Ta O O Ta O O O Ca O O", "tags": "1110001101110111100011001101110100101100111100011110000000010000010000011221121111111212211212212211222212111121112221121222222221121121221211221111111111111111111111111", "positions_angstrom": [[8.395, 5.617, 11.738], [2.737, 3.218, 11.004], [6.252, 2.539, 9.441], [8.991, 2.382, 6.14], [5.299, 9.043, 7.04], [9.316, 6.219, 5.054], [2.246, 3.941, 12.372], [9.367, 1.706, 11.233], [4.609, 7.704, 7.623], [1.678, 6.925, 11.716], [5.792, 2.644, 10.993], [1.818, 9.904, 9.685], [9.418, 9.768, 7.402], [8.401, 1.428, 12.519], [7.075, 5.402, 9.522], [2.907, 6.856, 10.696], [4.311, 5.298, 9.213], [3.86, 3.095, 7.928], [1.38, 1.75, 6.5], [6.755, 5.609, 5.047], [2.357, 6.73, 13.16], [4.776, 7.794, 9.233], [10.026, 8.776, 5.054], [5.055, 3.831, 5.788], [6.709, 3.791, 11.676], [8.553, 1.385, 9.865], [8.08, 2.36, 7.494], [4.423, 6.553, 10.207], [9.744, 4.96, 11.033], [0.488, 5.862, 11.546], [10.437, 7.407, 7.252], [5.972, 1.181, 11.706], [5.292, 5.45, 5.721], [2.692, 6.386, 6.072], [2.556, 0.752, 9.187], [8.342, 5.941, 8.68], [5.557, 6.241, 11.358], [9.644, 5.348, 9.454], [0.071, 2.704, 6.413], [8.96, 0.892, 5.436], [2.155, 4.07, 9.712], [7.08, 0.459, 12.66], [9.858, 3.303, 11.249], [0.589, 9.602, 10.664], [9.948, 10.167, 5.904], [8.339, 5.241, 7.24], [8.464, 3.611, 5.222], [7.402, 1.632, 8.753], [10.476, 0.486, 11.256], [1.097, 8.506, 11.825], [4.341, 3.274, 11.096], [4.161, 2.634, 6.406], [5.199, 0.071, 7.555], [8.218, 5.172, 5.62], [0.951, 0.298, 5.901], [2.693, 2.35, 5.734], [10.4, 7.28, 5.621], [2.547, 5.174, 7.165], [3.906, 0.121, 8.533], [10.108, 8.71, 9.741], [8.208, 7.57, 8.521], [5.4, 6.366, 7.088], [3.919, 6.022, 5.037], [6.625, 0.3, 8.262], [1.715, 1.569, 8.063], [2.538, 1.666, 10.53], [4.995, 1.237, 6.428], [9.597, 8.398, 8.252], [3.162, 4.442, 8.492], [3.12, 7.67, 6.966], [1.366, 6.71, 5.22], [6.898, 5.303, 11.13], [3.422, 6.108, 15.494], [2.637, 9.029, 23.566], [2.638, 5.531, 23.57], [9.04, 5.407, 19.345], [5.151, 3.921, 19.378], [2.635, 2.028, 23.566], [7.466, 9.078, 18.138], [1.113, 5.597, 19.923], [4.944, 0.244, 19.46], [6.239, 5.624, 19.846], [0.88, 1.993, 19.992], [6.622, 3.828, 18.024], [6.44, 0.224, 14.15], [5.042, 3.781, 21.556], [5.808, 7.722, 14.222], [10.291, 3.786, 21.555], [3.788, 7.279, 23.141], [0.728, -0.085, 17.939], [1.086, 8.747, 19.782], [10.295, 7.278, 21.557], [8.722, 7.434, 17.685], [3.784, 0.279, 23.138], [7.562, 0.281, 21.753], [10.343, 3.74, 19.437], [1.202, 9.029, 22.036], [6.452, 5.53, 22.04], [4.724, 7.296, 19.491], [10.155, 7.358, 19.383], [10.288, 0.285, 21.554], [2.317, 3.781, 21.752], [10.328, 9.033, 23.504], [10.326, 2.033, 23.506], [6.335, 2.274, 15.924], [10.33, 5.53, 23.512], [10.527, 1.556, 15.614], [8.978, 9.142, 19.558], [2.55, 9.436, 17.899], [7.482, 5.665, 17.97], [7.566, 3.782, 21.75], [0.73, 5.734, 14.896], [8.8, 0.077, 17.399], [3.744, 9.037, 19.557], [5.038, 0.28, 21.556], [7.889, 5.53, 23.569], [5.079, 9.032, 23.514], [6.15, 0.19, 17.861], [5.461, 0.394, 15.946], [9.033, 0.281, 23.138], [3.901, 4.131, 17.684], [5.079, 5.528, 23.509], [9.038, 7.28, 23.14], [2.322, 7.28, 21.75], [3.784, 3.778, 23.14], [7.886, 2.033, 23.567], [7.569, 7.279, 21.752], [6.448, 2.032, 22.04], [7.888, 9.029, 23.567], [10.049, 0.483, 19.393], [0.726, 6.596, 17.695], [6.45, 9.029, 22.041], [5.732, 2.066, 19.931], [6.255, 9.03, 19.881], [1.199, 2.031, 22.037], [4.321, 4.116, 14.201], [9.036, 3.781, 23.14], [2.313, 0.28, 21.749], [5.086, 3.826, 16.001], [1.201, 5.532, 22.04], [3.432, 0.648, 18.265], [4.976, 7.291, 15.984], [5.044, 7.286, 21.559], [5.076, 2.03, 23.508], [3.662, 5.48, 19.751], [2.294, 5.45, 18.319], [10.192, -0.244, 16.112], [8.642, 7.181, 14.714], [1.193, 3.962, 17.961], [6.861, 9.06, 16.079], [1.796, -0.267, 15.824], [2.076, 0.883, 13.392], [3.311, 7.189, 17.897], [8.92, 4.973, 16.636], [9.982, 6.488, 15.986], [1.905, 3.469, 15.1], [1.875, 8.606, 14.24], [4.125, 9.19, 16.327], [2.022, 1.541, 15.029], [2.607, 4.905, 14.096], [6.111, 5.534, 16.16], [10.746, 8.346, 15.909], [7.502, 8.64, 14.277], [7.489, 9.384, 12.439], [9.076, 9.838, 14.67], [9.128, 2.259, 18.868], [8.405, 2.6, 16.728], [3.865, 1.598, 15.609], [6.065, 7.374, 17.917]]}, "run_times": ["melt and quench of 2 cells with the learned potential PET-MAD, 64 runs (169 atoms): 2,121 to 4,996 s each on 4 vCPUs (AMD EPYC, Intel Xeon).", "r²SCAN relaxation, 128 runs (169 atoms): 104 to 1,045 s each on 16 vCPUs (AMD EPYC, Intel Xeon).", "HSE06 single point, 4 runs (169 atoms): 406 to 755 s each on 16 vCPUs (AMD EPYC)."]}